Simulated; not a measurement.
{"material": "amorphous Hf₀.₇Ta₀.₃O₂.₁₅ on 4H-SiC", "family": "amorphous insulators on GaN and silicon carbide", "design": {"channel": "4H-SiC", "host": "Hf", "guest": "Ta", "share": 0.3, "nitrogen": 0}, "what": "one periodic stack of amorphous Hf₀.₇Ta₀.₃O₂.₁₅ and 4H-SiC(0001), with two interfaces", "formula": "Hf19Ta8C120H24O70Si120", "method": "Quenched from the melt with the learned potential PET-MAD, and partly relaxed in r²SCAN with the channel's inner planes held. The barriers use this stack's line-up, HSE06 edges for the channel, and dielectric-dependent PBE0 edges for the vibrating glass. The channel is two mirrored halves, whose backs are capped with hydrogen and face each other across a gap.", "check_against_measurements": {"summary": "Barriers for holes were compared with 18 photoemission values from three groups, mostly of simple oxides on GaN. A change of insulator within one group's values was 0.63 eV off, against 1.03 eV for predicting no change, but among the metal oxides alone it was hardly better than predicting no change. Barriers for electrons failed the same check (1.6 eV off, no better than no change), and oxynitrides, the interface's own dipole and the other properties are unchecked.", "properties": {"barrier for holes": {"bar": "missed, with an error in a change of 0.63 eV, where 0.5 was allowed and predicting no change gives 1.03", "least_change_taken_as_resolved": "0.65 eV"}}, "failed": {"barrier for electrons": "an error in a change of 1.63 eV, against a bar of 0.50 and 1.60 for predicting no change"}}, "known_limit": "Against 12 measured cases on GaN and SiC, ten of this method's conduction edges were within about 0.8 eV, as often high as low. MgO's was about 3 eV too low, and that of an oxide of Al and Ti 1.5 eV too high. So a change in the barrier for electrons between insulators was no better than predicting none.", "caveats": ["By our own rule, a cell is partly crystallised if its cations' strongest Bragg peak is over half a perfect crystal's. Glassy ones have 0.15 to 0.4 of it, and some lie between.", "The hybrid's gaps of these glasses can miss those of real films by about 2 eV either way. Silica's is 9.9 eV against a measured 8.9 (Afanas'ev and Stesmans, 2000), and MgO's barriers on GaN are 2.3 eV for holes and 0.1 for electrons, against a measured 1.2 and 2.8 (Supardan and colleagues, 2019)."], "against_photoemission": "This very pair wasn't compared. In the check's HfO₂ on 4H-SiC, the insulator's conduction edge over the channel's valence edge is 0.23 eV above one group's measured value, and the barrier for holes is 0.57 eV above one group's measured value. This design may miss by another amount.", "quench_ps": 13.8, "partly_crystallised": false, "strongest_bragg_peak_of_the_cations": 0.493, "barriers_ev": {"electrons": 0.745, "holes": 1.873}, "r2scan_gap_at_one_k_point_ev": 2.823, "largest_force_left_ev_angstrom": 0.041, "structure_from_learned_potential": {"lattice_angstrom": [[9.228, 5.328, 0.0], [-9.228, 5.328, 0.0], [0.0, 0.0, 44.114]], "sites_fractional": [["Si", 0.9985, 0.504, 0.6196], ["Si", 0.167, 0.8375, 0.6218], ["Si", 0.9967, 0.0043, 0.6232], ["Si", 0.1662, 0.3377, 0.6207], ["Si", 0.3348, 0.6724, 0.6198], ["Si", 0.3344, 0.1755, 0.6237], ["Si", 0.4972, 0.5009, 0.6221], ["Si", 0.6674, 0.8384, 0.6202], ["Si", 0.502, 0.0065, 0.62], ["Si", 0.6689, 0.3399, 0.6219], ["Si", 0.8323, 0.6716, 0.6226], ["Si", 0.8357, 0.174, 0.6199], ["C", 0.1673, 0.6713, 0.6065], ["C", 0.3327, 0.0063, 0.6083], ["C", 0.1654, 0.1689, 0.6081], ["C", 0.333, 0.5038, 0.607], ["C", 0.5012, 0.8377, 0.6061], ["C", 0.5005, 0.3365, 0.6075], ["C", 0.6655, 0.6692, 0.6078], ["C", 0.8335, 0.0045, 0.6067], ["C", 0.6686, 0.1734, 0.6068], ["C", 0.8331, 0.5064, 0.6068], ["C", 0.9994, 0.8381, 0.6085], ["C", 0.0018, 0.3391, 0.6059], ["Si", 0.1667, 0.6675, 0.5639], ["Si", 0.3328, 0.0015, 0.5648], ["Si", 0.1663, 0.1665, 0.5648], ["Si", 0.3332, 0.5004, 0.5642], ["Si", 0.5003, 0.8339, 0.5637], ["Si", 0.4999, 0.3335, 0.5647], ["Si", 0.6664, 0.6666, 0.5646], ["Si", 0.8336, 0.0007, 0.5641], ["Si", 0.667, 0.1681, 0.5641], ["Si", 0.833, 0.5013, 0.5642], ["Si", 0.9998, 0.8342, 0.5649], ["Si", 0.0005, 0.3343, 0.5637], ["C", 0.1667, 0.5, 0.55], ["C", 0.3333, 0.8333, 0.55], ["C", 0.1667, 1.0, 0.55], ["C", 0.3333, 0.3333, 0.55], ["C", 0.5, 0.6667, 0.55], ["C", 0.5, 0.1667, 0.55], ["C", 0.6667, 0.5, 0.55], ["C", 0.8333, 0.8333, 0.55], ["C", 0.6667, 1.0, 0.55], ["C", 0.8333, 0.3333, 0.55], ["C", 0.0, 0.6667, 0.55], ["C", 0.0, 0.1667, 0.55], ["Si", 0.1667, 0.5, 0.5071], ["Si", 0.3333, 0.8333, 0.5071], ["Si", 0.1667, 1.0, 0.5071], ["Si", 0.3333, 0.3333, 0.5071], ["Si", 0.5, 0.6667, 0.5071], ["Si", 0.5, 0.1667, 0.5071], ["Si", 0.6667, 0.5, 0.5071], ["Si", 0.8333, 0.8333, 0.5071], ["Si", 0.6667, 1.0, 0.5071], ["Si", 0.8333, 0.3333, 0.5071], ["Si", 0.0, 0.6667, 0.5071], ["Si", 0.0, 0.1667, 0.5071], ["C", 0.1667, 0.6667, 0.4928], ["C", 0.3333, 0.0, 0.4928], ["C", 0.1667, 0.1667, 0.4928], ["C", 0.3333, 0.5, 0.4928], ["C", 0.5, 0.8333, 0.4928], ["C", 0.5, 0.3333, 0.4928], ["C", 0.6667, 0.6667, 0.4928], ["C", 0.8333, 0.0, 0.4928], ["C", 0.6667, 0.1667, 0.4928], ["C", 0.8333, 0.5, 0.4928], ["C", 0.0, 0.8333, 0.4928], ["C", 0.0, 0.3333, 0.4928], ["Si", 0.1667, 0.6667, 0.45], ["Si", 0.3333, 0.0, 0.45], ["Si", 0.1667, 0.1667, 0.45], ["Si", 0.3333, 0.5, 0.45], ["Si", 0.5, 0.8333, 0.45], ["Si", 0.5, 0.3333, 0.45], ["Si", 0.6667, 0.6667, 0.45], ["Si", 0.8333, 0.0, 0.45], ["Si", 0.6667, 0.1667, 0.45], ["Si", 0.8333, 0.5, 0.45], ["Si", 0.0, 0.8333, 0.45], ["Si", 0.0, 0.3333, 0.45], ["C", 1.0, 0.5, 0.4358], ["C", 0.1667, 0.8333, 0.4358], ["C", 0.0, 0.0, 0.4358], ["C", 0.1667, 0.3333, 0.4358], ["C", 0.3333, 0.6667, 0.4358], ["C", 0.3333, 0.1667, 0.4358], ["C", 0.5, 0.5, 0.4358], ["C", 0.6667, 0.8333, 0.4358], ["C", 0.5, 1.0, 0.4358], ["C", 0.6667, 0.3333, 0.4358], ["C", 0.8333, 0.6667, 0.4358], ["C", 0.8333, 0.1667, 0.4358], ["Si", 1.0, 0.5, 0.3929], ["Si", 0.1667, 0.8333, 0.3929], ["Si", 0.0, 0.0, 0.3929], ["Si", 0.1667, 0.3333, 0.3929], ["Si", 0.3333, 0.6667, 0.3929], ["Si", 0.3333, 0.1667, 0.3929], ["Si", 0.5, 0.5, 0.3929], ["Si", 0.6667, 0.8333, 0.3929], ["Si", 0.5, 1.0, 0.3929], ["Si", 0.6667, 0.3333, 0.3929], ["Si", 0.8333, 0.6667, 0.3929], ["Si", 0.8333, 0.1667, 0.3929], ["C", 0.1667, 0.6667, 0.3786], ["C", 0.3333, 0.0, 0.3786], ["C", 0.1667, 0.1667, 0.3786], ["C", 0.3333, 0.5, 0.3786], ["C", 0.5, 0.8333, 0.3786], ["C", 0.5, 0.3333, 0.3786], ["C", 0.6667, 0.6667, 0.3786], ["C", 0.8333, 0.0, 0.3786], ["C", 0.6667, 0.1667, 0.3786], ["C", 0.8333, 0.5, 0.3786], ["C", 0.0, 0.8333, 0.3786], ["C", 0.0, 0.3333, 0.3786], ["H", 0.1667, 0.6667, 0.3544], ["H", 0.3333, 0.0, 0.3544], ["H", 0.1667, 0.1667, 0.3544], ["H", 0.3333, 0.5, 0.3544], ["H", 0.5, 0.8333, 0.3544], ["H", 0.5, 0.3333, 0.3544], ["H", 0.6667, 0.6667, 0.3544], ["H", 0.8333, 0.0, 0.3544], ["H", 0.6667, 0.1667, 0.3544], ["H", 0.8333, 0.5, 0.3544], ["H", 0.0, 0.8333, 0.3544], ["H", 0.0, 0.3333, 0.3544], ["Si", 0.0026, 0.5059, 0.9982], ["Si", 0.1686, 0.8359, 0.9987], ["Si", 0.9991, 0.001, 0.9984], ["Si", 0.1665, 0.334, 0.9999], ["Si", 0.3367, 0.6691, 0.0012], ["Si", 0.332, 0.1673, 0.0004], ["Si", 0.5034, 0.499, 0.0021], ["Si", 0.6677, 0.8335, 0.0009], ["Si", 0.4988, 0.9995, 0.0015], ["Si", 0.6672, 0.3341, 0.9993], ["Si", 0.8366, 0.6689, 0.0015], ["Si", 0.8337, 0.166, 0.9986], ["C", 0.1692, 0.6699, 0.0136], ["C", 0.3325, 0.0005, 0.0144], ["C", 0.1643, 0.1669, 0.014], ["C", 0.3352, 0.5001, 0.0143], ["C", 0.502, 0.8343, 0.015], ["C", 0.5007, 0.3323, 0.0146], ["C", 0.6681, 0.6671, 0.0148], ["C", 0.8345, 0.0009, 0.014], ["C", 0.6679, 0.1676, 0.0132], ["C", 0.8347, 0.5003, 0.0142], ["C", 0.0027, 0.8366, 0.0136], ["C", 0.9996, 0.3357, 0.0125], ["Si", 0.1668, 0.6674, 0.0568], ["Si", 0.3327, 0.9997, 0.0571], ["Si", 0.1657, 0.1664, 0.0568], ["Si", 0.3334, 0.4997, 0.0573], ["Si", 0.5003, 0.8336, 0.0575], ["Si", 0.5002, 0.333, 0.0573], ["Si", 0.667, 0.6668, 0.0576], ["Si", 0.834, 0.0005, 0.0569], ["Si", 0.6673, 0.1672, 0.0567], ["Si", 0.8338, 0.4998, 0.0569], ["Si", 0.001, 0.8344, 0.0568], ["Si", 0.9996, 0.3337, 0.0563], ["C", 0.1667, 0.5, 0.0712], ["C", 0.3333, 0.8333, 0.0712], ["C", 0.1667, 1.0, 0.0712], ["C", 0.3333, 0.3333, 0.0712], ["C", 0.5, 0.6667, 0.0712], ["C", 0.5, 0.1667, 0.0712], ["C", 0.6667, 0.5, 0.0712], ["C", 0.8333, 0.8333, 0.0712], ["C", 0.6667, 1.0, 0.0712], ["C", 0.8333, 0.3333, 0.0712], ["C", 0.0, 0.6667, 0.0712], ["C", 0.0, 0.1667, 0.0712], ["Si", 0.1667, 0.5, 0.1142], ["Si", 0.3333, 0.8333, 0.1142], ["Si", 0.1667, 1.0, 0.1142], ["Si", 0.3333, 0.3333, 0.1142], ["Si", 0.5, 0.6667, 0.1142], ["Si", 0.5, 0.1667, 0.1142], ["Si", 0.6667, 0.5, 0.1142], ["Si", 0.8333, 0.8333, 0.1142], ["Si", 0.6667, 1.0, 0.1142], ["Si", 0.8333, 0.3333, 0.1142], ["Si", 0.0, 0.6667, 0.1142], ["Si", 0.0, 0.1667, 0.1142], ["C", 0.1667, 0.6667, 0.1285], ["C", 0.3333, 0.0, 0.1285], ["C", 0.1667, 0.1667, 0.1285], ["C", 0.3333, 0.5, 0.1285], ["C", 0.5, 0.8333, 0.1285], ["C", 0.5, 0.3333, 0.1285], ["C", 0.6667, 0.6667, 0.1285], ["C", 0.8333, 0.0, 0.1285], ["C", 0.6667, 0.1667, 0.1285], ["C", 0.8333, 0.5, 0.1285], ["C", 0.0, 0.8333, 0.1285], ["C", 0.0, 0.3333, 0.1285], ["Si", 0.1667, 0.6667, 0.1712], ["Si", 0.3333, 0.0, 0.1712], ["Si", 0.1667, 0.1667, 0.1712], ["Si", 0.3333, 0.5, 0.1712], ["Si", 0.5, 0.8333, 0.1712], ["Si", 0.5, 0.3333, 0.1712], ["Si", 0.6667, 0.6667, 0.1712], ["Si", 0.8333, 0.0, 0.1712], ["Si", 0.6667, 0.1667, 0.1712], ["Si", 0.8333, 0.5, 0.1712], ["Si", 0.0, 0.8333, 0.1712], ["Si", 0.0, 0.3333, 0.1712], ["C", 1.0, 0.5, 0.1854], ["C", 0.1667, 0.8333, 0.1854], ["C", 0.0, 0.0, 0.1854], ["C", 0.1667, 0.3333, 0.1854], ["C", 0.3333, 0.6667, 0.1854], ["C", 0.3333, 0.1667, 0.1854], ["C", 0.5, 0.5, 0.1854], ["C", 0.6667, 0.8333, 0.1854], ["C", 0.5, 1.0, 0.1854], ["C", 0.6667, 0.3333, 0.1854], ["C", 0.8333, 0.6667, 0.1854], ["C", 0.8333, 0.1667, 0.1854], ["Si", 1.0, 0.5, 0.2283], ["Si", 0.1667, 0.8333, 0.2283], ["Si", 0.0, 0.0, 0.2283], ["Si", 0.1667, 0.3333, 0.2283], ["Si", 0.3333, 0.6667, 0.2283], ["Si", 0.3333, 0.1667, 0.2283], ["Si", 0.5, 0.5, 0.2283], ["Si", 0.6667, 0.8333, 0.2283], ["Si", 0.5, 1.0, 0.2283], ["Si", 0.6667, 0.3333, 0.2283], ["Si", 0.8333, 0.6667, 0.2283], ["Si", 0.8333, 0.1667, 0.2283], ["C", 0.1667, 0.6667, 0.2426], ["C", 0.3333, 0.0, 0.2426], ["C", 0.1667, 0.1667, 0.2426], ["C", 0.3333, 0.5, 0.2426], ["C", 0.5, 0.8333, 0.2426], ["C", 0.5, 0.3333, 0.2426], ["C", 0.6667, 0.6667, 0.2426], ["C", 0.8333, 0.0, 0.2426], ["C", 0.6667, 0.1667, 0.2426], ["C", 0.8333, 0.5, 0.2426], ["C", 0.0, 0.8333, 0.2426], ["C", 0.0, 0.3333, 0.2426], ["H", 0.1667, 0.6667, 0.2669], ["H", 0.3333, 0.0, 0.2669], ["H", 0.1667, 0.1667, 0.2669], ["H", 0.3333, 0.5, 0.2669], ["H", 0.5, 0.8333, 0.2669], ["H", 0.5, 0.3333, 0.2669], ["H", 0.6667, 0.6667, 0.2669], ["H", 0.8333, 0.0, 0.2669], ["H", 0.6667, 0.1667, 0.2669], ["H", 0.8333, 0.5, 0.2669], ["H", 0.0, 0.8333, 0.2669], ["H", 0.0, 0.3333, 0.2669], ["Hf", 0.1819, 0.0344, 0.9324], ["Hf", 0.5085, 0.8595, 0.6838], ["O", 0.2609, 0.6083, 0.8388], ["O", 0.1183, 0.7682, 0.8308], ["O", 0.1702, 0.1722, 0.9055], ["O", 0.5714, 0.4405, 0.7086], ["O", 0.8261, 0.6771, 0.6605], ["Hf", 0.8229, 0.8575, 0.6926], ["O", 0.9946, 0.0008, 0.9604], ["O", 0.0229, 0.3866, 0.7091], ["O", 0.3379, 0.5055, 0.8979], ["O", 0.4872, 0.986, 0.9646], ["O", 0.7516, 0.1986, 0.8194], ["O", 0.4911, 0.823, 0.7598], ["O", 0.3458, 0.5036, 0.7084], ["O", 0.6846, 0.3578, 0.6586], ["O", 0.772, 0.4204, 0.7362], ["O", 0.2851, 0.8341, 0.7869], ["Ta", 0.1712, 0.1003, 0.746], ["Hf", 0.3451, 0.5055, 0.9424], ["O", 0.6086, 0.365, 0.7923], ["Hf", 0.3769, 0.9397, 0.7476], ["Hf", 0.8467, 0.7487, 0.8876], ["O", 0.8576, 0.5719, 0.9073], ["O", 0.4283, 0.0643, 0.8296], ["Hf", 0.7736, 0.5022, 0.6917], ["O", 0.348, 0.6661, 0.9639], ["Hf", 0.0541, 0.1065, 0.8676], ["O", 0.3378, 0.6871, 0.6575], ["O", 0.4818, 0.5441, 0.7634], ["O", 0.8833, 0.9594, 0.8955], ["O", 0.7812, 0.9647, 0.7814], ["O", 0.3254, 0.7558, 0.713], ["Ta", 0.3934, 0.6306, 0.7427], ["Ta", 0.5864, 0.1863, 0.8046], ["O", 0.9979, 0.618, 0.7734], ["O", 0.9747, 0.0014, 0.6605], ["O", 0.8515, 0.2162, 0.7573], ["Hf", 0.6994, 0.5196, 0.9377], ["Hf", 0.6343, 0.4907, 0.7562], ["O", 0.32, 0.1627, 0.964], ["O", 0.1507, 0.206, 0.7079], ["Hf", 0.963, 0.4345, 0.7499], ["O", 0.9975, 0.5098, 0.6568], ["Hf", 0.8529, 0.8501, 0.8052], ["O", 0.8404, 0.0601, 0.7071], ["O", 0.0534, 0.8409, 0.9074], ["O", 0.671, 0.8324, 0.9638], ["Ta", 0.4399, 0.9378, 0.9241], ["Ta", 0.9985, 0.2268, 0.6874], ["Hf", 0.9745, 0.7581, 0.7454], ["O", 0.2865, 0.7587, 0.913], ["Ta", 0.2261, 0.957, 0.8142], ["O", 0.1673, 0.8411, 0.961], ["Hf", 0.0696, 0.6671, 0.9261], ["O", 0.0684, 0.5163, 0.8958], ["O", 0.3121, 0.0827, 0.7768], ["O", 0.1722, 0.0494, 0.8438], ["O", 0.8316, 0.1504, 0.9614], ["O", 0.4792, 0.4867, 0.6585], ["O", 0.628, 0.8099, 0.7149], ["O", 0.8586, 0.1934, 0.6564], ["O", 0.0983, 0.1846, 0.7727], ["O", 0.7824, 0.6819, 0.7748], ["O", 0.6637, 0.3462, 0.9624], ["O", 0.1806, 0.3482, 0.9626], ["Hf", 0.9306, 0.1905, 0.798], ["O", 0.3375, 0.1996, 0.6608], ["O", 0.6226, 0.973, 0.9108], ["O", 0.1869, 0.9131, 0.7324], ["O", 0.0166, 0.4082, 0.7968], ["O", 0.1609, 0.3325, 0.6581], ["O", 0.1644, 0.8231, 0.6591], ["O", 0.0127, 0.5309, 0.9615], ["O", 0.0005, 0.6227, 0.7134], ["O", 0.509, 0.4983, 0.9633], ["Hf", 0.7906, 0.9847, 0.9352], ["Ta", 0.3693, 0.3458, 0.6922], ["O", 0.6668, 0.8416, 0.6579], ["O", 0.9235, 0.0444, 0.8296], ["O", 0.975, 0.943, 0.7289], ["Ta", 0.1922, 0.4892, 0.872], ["Hf", 0.1528, 0.6634, 0.6825], ["Hf", 0.6947, 0.0033, 0.744], ["O", 0.2138, 0.5645, 0.7607], ["O", 0.3708, 0.055, 0.9118], ["O", 0.664, 0.6523, 0.9104], ["O", 0.8134, 0.747, 0.8444], ["Hf", 0.1517, 0.6327, 0.8032], ["O", 0.0466, 0.9065, 0.7863], ["O", 0.5709, 0.0871, 0.7694], ["O", 0.0901, 0.3035, 0.8555], ["O", 0.5447, 0.0134, 0.7155], ["O", 0.796, 0.6803, 0.7172], ["O", 0.3626, 0.2335, 0.7297], ["O", 0.5094, 0.0038, 0.6564], ["O", 0.8354, 0.6685, 0.9643]]}, "structure_after_r2scan": {"lattice_angstrom": [[9.228, 5.328, 0.0], [-9.228, 5.328, 0.0], [0.0, 0.0, 44.114]], "sites_fractional": [["Si", 0.9967, 0.4995, 0.6201], ["Si", 0.166, 0.8343, 0.6216], ["Si", 0.9954, 0.9992, 0.6229], ["Si", 0.165, 0.3323, 0.6207], ["Si", 0.333, 0.6672, 0.6196], ["Si", 0.334, 0.1698, 0.6229], ["Si", 0.496, 0.4955, 0.6221], ["Si", 0.6666, 0.8334, 0.6199], ["Si", 0.501, 0.0009, 0.6204], ["Si", 0.6671, 0.3341, 0.6213], ["Si", 0.8308, 0.6661, 0.6221], ["Si", 0.8342, 0.1687, 0.62], ["C", 0.1656, 0.6673, 0.6067], ["C", 0.3326, 0.0017, 0.6082], ["C", 0.1646, 0.1645, 0.608], ["C", 0.3318, 0.4994, 0.6071], ["C", 0.4999, 0.833, 0.6061], ["C", 0.4996, 0.3323, 0.6071], ["C", 0.6643, 0.6645, 0.6077], ["C", 0.8324, 0.0004, 0.6066], ["C", 0.667, 0.1679, 0.6069], ["C", 0.8321, 0.5017, 0.6068], ["C", 0.9983, 0.8338, 0.6084], ["C", 0.0005, 0.3352, 0.6063], ["Si", 0.1663, 0.6667, 0.564], ["Si", 0.333, 0.0007, 0.5647], ["Si", 0.1661, 0.1656, 0.5647], ["Si", 0.333, 0.4996, 0.5642], ["Si", 0.5001, 0.8331, 0.5637], ["Si", 0.4998, 0.3329, 0.5645], ["Si", 0.6661, 0.6656, 0.5645], ["Si", 0.8334, 0.0, 0.5641], ["Si", 0.6667, 0.167, 0.5642], ["Si", 0.8329, 0.5005, 0.5642], ["Si", 0.9996, 0.8335, 0.5648], ["Si", 0.0003, 0.3338, 0.5639], ["C", 0.1667, 0.5, 0.55], ["C", 0.3333, 0.8333, 0.55], ["C", 0.1667, 1.0, 0.55], ["C", 0.3333, 0.3333, 0.55], ["C", 0.5, 0.6667, 0.55], ["C", 0.5, 0.1667, 0.55], ["C", 0.6667, 0.5, 0.55], ["C", 0.8333, 0.8333, 0.55], ["C", 0.6667, 1.0, 0.55], ["C", 0.8333, 0.3333, 0.55], ["C", 0.0, 0.6667, 0.55], ["C", 0.0, 0.1667, 0.55], ["Si", 0.1667, 0.5, 0.5071], ["Si", 0.3333, 0.8333, 0.5071], ["Si", 0.1667, 1.0, 0.5071], ["Si", 0.3333, 0.3333, 0.5071], ["Si", 0.5, 0.6667, 0.5071], ["Si", 0.5, 0.1667, 0.5071], ["Si", 0.6667, 0.5, 0.5071], ["Si", 0.8333, 0.8333, 0.5071], ["Si", 0.6667, 1.0, 0.5071], ["Si", 0.8333, 0.3333, 0.5071], ["Si", 0.0, 0.6667, 0.5071], ["Si", 0.0, 0.1667, 0.5071], ["C", 0.1667, 0.6667, 0.4928], ["C", 0.3333, 0.0, 0.4928], ["C", 0.1667, 0.1667, 0.4928], ["C", 0.3333, 0.5, 0.4928], ["C", 0.5, 0.8333, 0.4928], ["C", 0.5, 0.3333, 0.4928], ["C", 0.6667, 0.6667, 0.4928], ["C", 0.8333, 0.0, 0.4928], ["C", 0.6667, 0.1667, 0.4928], ["C", 0.8333, 0.5, 0.4928], ["C", 0.0, 0.8333, 0.4928], ["C", 0.0, 0.3333, 0.4928], ["Si", 0.1667, 0.6667, 0.45], ["Si", 0.3333, 0.0, 0.45], ["Si", 0.1667, 0.1667, 0.45], ["Si", 0.3333, 0.5, 0.45], ["Si", 0.5, 0.8333, 0.45], ["Si", 0.5, 0.3333, 0.45], ["Si", 0.6667, 0.6667, 0.45], ["Si", 0.8333, 0.0, 0.45], ["Si", 0.6667, 0.1667, 0.45], ["Si", 0.8333, 0.5, 0.45], ["Si", 0.0, 0.8333, 0.45], ["Si", 0.0, 0.3333, 0.45], ["C", 1.0, 0.5, 0.4358], ["C", 0.1667, 0.8333, 0.4358], ["C", 0.0, 0.0, 0.4358], ["C", 0.1667, 0.3333, 0.4358], ["C", 0.3333, 0.6667, 0.4358], ["C", 0.3333, 0.1667, 0.4358], ["C", 0.5, 0.5, 0.4358], ["C", 0.6667, 0.8333, 0.4358], ["C", 0.5, 1.0, 0.4358], ["C", 0.6667, 0.3333, 0.4358], ["C", 0.8333, 0.6667, 0.4358], ["C", 0.8333, 0.1667, 0.4358], ["Si", 1.0, 0.5, 0.3929], ["Si", 0.1667, 0.8333, 0.3929], ["Si", 0.0, 0.0, 0.3929], ["Si", 0.1667, 0.3333, 0.3929], ["Si", 0.3333, 0.6667, 0.3929], ["Si", 0.3333, 0.1667, 0.3929], ["Si", 0.5, 0.5, 0.3929], ["Si", 0.6667, 0.8333, 0.3929], ["Si", 0.5, 1.0, 0.3929], ["Si", 0.6667, 0.3333, 0.3929], ["Si", 0.8333, 0.6667, 0.3929], ["Si", 0.8333, 0.1667, 0.3929], ["C", 0.1667, 0.6667, 0.3786], ["C", 0.3333, 0.0, 0.3786], ["C", 0.1667, 0.1667, 0.3786], ["C", 0.3333, 0.5, 0.3786], ["C", 0.5, 0.8333, 0.3786], ["C", 0.5, 0.3333, 0.3786], ["C", 0.6667, 0.6667, 0.3786], ["C", 0.8333, 0.0, 0.3786], ["C", 0.6667, 0.1667, 0.3786], ["C", 0.8333, 0.5, 0.3786], ["C", 0.0, 0.8333, 0.3786], ["C", 0.0, 0.3333, 0.3786], ["H", 0.1667, 0.6667, 0.3544], ["H", 0.3333, 0.0, 0.3544], ["H", 0.1667, 0.1667, 0.3544], ["H", 0.3333, 0.5, 0.3544], ["H", 0.5, 0.8333, 0.3544], ["H", 0.5, 0.3333, 0.3544], ["H", 0.6667, 0.6667, 0.3544], ["H", 0.8333, 0.0, 0.3544], ["H", 0.6667, 0.1667, 0.3544], ["H", 0.8333, 0.5, 0.3544], ["H", 0.0, 0.8333, 0.3544], ["H", 0.0, 0.3333, 0.3544], ["Si", 0.0001, 0.5011, 0.9986], ["Si", 0.1688, 0.8303, 0.9987], ["Si", 0.9987, 0.9983, 0.998], ["Si", 0.1683, 0.3372, 0.999], ["Si", 0.3402, 0.6733, 0.0025], ["Si", 0.3302, 0.1628, 0.9993], ["Si", 0.4993, 0.4976, 0.0015], ["Si", 0.668, 0.8312, 0.0019], ["Si", 0.5002, 0.0002, 0.0024], ["Si", 0.6652, 0.3314, 0.9999], ["Si", 0.8336, 0.6649, 0.001], ["Si", 0.8324, 0.1626, 0.9984], ["C", 0.1681, 0.6657, 0.0139], ["C", 0.3315, 0.998, 0.0145], ["C", 0.1647, 0.1674, 0.0128], ["C", 0.3347, 0.5016, 0.0146], ["C", 0.5044, 0.8361, 0.0161], ["C", 0.4976, 0.3302, 0.0141], ["C", 0.6663, 0.6638, 0.015], ["C", 0.8351, 0.9992, 0.0142], ["C", 0.669, 0.1673, 0.0138], ["C", 0.8338, 0.4984, 0.0143], ["C", 0.0022, 0.8333, 0.0129], ["C", 0.999, 0.3327, 0.0122], ["Si", 0.1665, 0.6666, 0.0569], ["Si", 0.3323, 0.9994, 0.0571], ["Si", 0.1657, 0.1666, 0.0563], ["Si", 0.3334, 0.4999, 0.0574], ["Si", 0.5009, 0.8339, 0.0581], ["Si", 0.4993, 0.3324, 0.057], ["Si", 0.6665, 0.6659, 0.0575], ["Si", 0.8342, 0.0003, 0.0569], ["Si", 0.6676, 0.1671, 0.0569], ["Si", 0.8335, 0.4994, 0.0569], ["Si", 0.0008, 0.8337, 0.0565], ["Si", 0.9994, 0.3329, 0.0562], ["C", 0.1667, 0.5, 0.0712], ["C", 0.3333, 0.8333, 0.0712], ["C", 0.1667, 1.0, 0.0712], ["C", 0.3333, 0.3333, 0.0712], ["C", 0.5, 0.6667, 0.0712], ["C", 0.5, 0.1667, 0.0712], ["C", 0.6667, 0.5, 0.0712], ["C", 0.8333, 0.8333, 0.0712], ["C", 0.6667, 1.0, 0.0712], ["C", 0.8333, 0.3333, 0.0712], ["C", 0.0, 0.6667, 0.0712], ["C", 0.0, 0.1667, 0.0712], ["Si", 0.1667, 0.5, 0.1142], ["Si", 0.3333, 0.8333, 0.1142], ["Si", 0.1667, 1.0, 0.1142], ["Si", 0.3333, 0.3333, 0.1142], ["Si", 0.5, 0.6667, 0.1142], ["Si", 0.5, 0.1667, 0.1142], ["Si", 0.6667, 0.5, 0.1142], ["Si", 0.8333, 0.8333, 0.1142], ["Si", 0.6667, 1.0, 0.1142], ["Si", 0.8333, 0.3333, 0.1142], ["Si", 0.0, 0.6667, 0.1142], ["Si", 0.0, 0.1667, 0.1142], ["C", 0.1667, 0.6667, 0.1285], ["C", 0.3333, 0.0, 0.1285], ["C", 0.1667, 0.1667, 0.1285], ["C", 0.3333, 0.5, 0.1285], ["C", 0.5, 0.8333, 0.1285], ["C", 0.5, 0.3333, 0.1285], ["C", 0.6667, 0.6667, 0.1285], ["C", 0.8333, 0.0, 0.1285], ["C", 0.6667, 0.1667, 0.1285], ["C", 0.8333, 0.5, 0.1285], ["C", 0.0, 0.8333, 0.1285], ["C", 0.0, 0.3333, 0.1285], ["Si", 0.1667, 0.6667, 0.1712], ["Si", 0.3333, 0.0, 0.1712], ["Si", 0.1667, 0.1667, 0.1712], ["Si", 0.3333, 0.5, 0.1712], ["Si", 0.5, 0.8333, 0.1712], ["Si", 0.5, 0.3333, 0.1712], ["Si", 0.6667, 0.6667, 0.1712], ["Si", 0.8333, 0.0, 0.1712], ["Si", 0.6667, 0.1667, 0.1712], ["Si", 0.8333, 0.5, 0.1712], ["Si", 0.0, 0.8333, 0.1712], ["Si", 0.0, 0.3333, 0.1712], ["C", 1.0, 0.5, 0.1854], ["C", 0.1667, 0.8333, 0.1854], ["C", 0.0, 0.0, 0.1854], ["C", 0.1667, 0.3333, 0.1854], ["C", 0.3333, 0.6667, 0.1854], ["C", 0.3333, 0.1667, 0.1854], ["C", 0.5, 0.5, 0.1854], ["C", 0.6667, 0.8333, 0.1854], ["C", 0.5, 1.0, 0.1854], ["C", 0.6667, 0.3333, 0.1854], ["C", 0.8333, 0.6667, 0.1854], ["C", 0.8333, 0.1667, 0.1854], ["Si", 1.0, 0.5, 0.2283], ["Si", 0.1667, 0.8333, 0.2283], ["Si", 0.0, 0.0, 0.2283], ["Si", 0.1667, 0.3333, 0.2283], ["Si", 0.3333, 0.6667, 0.2283], ["Si", 0.3333, 0.1667, 0.2283], ["Si", 0.5, 0.5, 0.2283], ["Si", 0.6667, 0.8333, 0.2283], ["Si", 0.5, 1.0, 0.2283], ["Si", 0.6667, 0.3333, 0.2283], ["Si", 0.8333, 0.6667, 0.2283], ["Si", 0.8333, 0.1667, 0.2283], ["C", 0.1667, 0.6667, 0.2426], ["C", 0.3333, 0.0, 0.2426], ["C", 0.1667, 0.1667, 0.2426], ["C", 0.3333, 0.5, 0.2426], ["C", 0.5, 0.8333, 0.2426], ["C", 0.5, 0.3333, 0.2426], ["C", 0.6667, 0.6667, 0.2426], ["C", 0.8333, 0.0, 0.2426], ["C", 0.6667, 0.1667, 0.2426], ["C", 0.8333, 0.5, 0.2426], ["C", 0.0, 0.8333, 0.2426], ["C", 0.0, 0.3333, 0.2426], ["H", 0.1667, 0.6667, 0.2669], ["H", 0.3333, 0.0, 0.2669], ["H", 0.1667, 0.1667, 0.2669], ["H", 0.3333, 0.5, 0.2669], ["H", 0.5, 0.8333, 0.2669], ["H", 0.5, 0.3333, 0.2669], ["H", 0.6667, 0.6667, 0.2669], ["H", 0.8333, 0.0, 0.2669], ["H", 0.6667, 0.1667, 0.2669], ["H", 0.8333, 0.5, 0.2669], ["H", 0.0, 0.8333, 0.2669], ["H", 0.0, 0.3333, 0.2669], ["Hf", 0.1756, 0.0045, 0.9324], ["Hf", 0.508, 0.8462, 0.6833], ["O", 0.2484, 0.5698, 0.8387], ["O", 0.1162, 0.7384, 0.8307], ["O", 0.1682, 0.1352, 0.9033], ["O", 0.5718, 0.4167, 0.707], ["O", 0.8256, 0.6671, 0.6602], ["Hf", 0.819, 0.8352, 0.6921], ["O", 0.991, 0.99, 0.96], ["O", 0.0135, 0.352, 0.7097], ["O", 0.3108, 0.4574, 0.8973], ["O", 0.4943, 0.9918, 0.9657], ["O", 0.7493, 0.1706, 0.8199], ["O", 0.4889, 0.7977, 0.7596], ["O", 0.3428, 0.4841, 0.7074], ["O", 0.6825, 0.3459, 0.6579], ["O", 0.7703, 0.3984, 0.7353], ["O", 0.2825, 0.8051, 0.7867], ["Ta", 0.1714, 0.0788, 0.7449], ["Hf", 0.3436, 0.5254, 0.9395], ["O", 0.6024, 0.3337, 0.7916], ["Hf", 0.3736, 0.9143, 0.748], ["Hf", 0.8266, 0.7236, 0.8883], ["O", 0.8305, 0.5435, 0.9078], ["O", 0.4216, 0.0347, 0.8294], ["Hf", 0.7805, 0.4868, 0.6907], ["O", 0.3672, 0.6934, 0.9653], ["Hf", 0.0436, 0.0742, 0.867], ["O", 0.3336, 0.6786, 0.6574], ["O", 0.4784, 0.5203, 0.7628], ["O", 0.8715, 0.9372, 0.896], ["O", 0.7774, 0.9343, 0.7806], ["O", 0.3236, 0.7387, 0.713], ["Ta", 0.3913, 0.6074, 0.742], ["Ta", 0.5827, 0.1579, 0.8054], ["O", 0.9942, 0.5903, 0.7732], ["O", 0.9737, 0.9947, 0.6604], ["O", 0.8438, 0.1883, 0.7578], ["Hf", 0.6783, 0.5039, 0.9389], ["Hf", 0.6224, 0.4544, 0.7551], ["O", 0.3125, 0.1459, 0.9629], ["O", 0.1537, 0.1818, 0.7065], ["Hf", 0.9584, 0.4061, 0.7496], ["O", 0.9941, 0.5069, 0.6576], ["Hf", 0.8421, 0.8151, 0.8048], ["O", 0.8377, 0.0367, 0.7073], ["O", 0.0348, 0.8066, 0.9081], ["O", 0.673, 0.8249, 0.9649], ["Ta", 0.4118, 0.875, 0.9313], ["Ta", 0.9964, 0.1999, 0.6863], ["Hf", 0.9676, 0.7319, 0.7457], ["O", 0.2672, 0.6801, 0.9161], ["Ta", 0.22, 0.9269, 0.814], ["O", 0.1735, 0.8239, 0.9608], ["Hf", 0.046, 0.6281, 0.9237], ["O", 0.0337, 0.4822, 0.8917], ["O", 0.3053, 0.0527, 0.7763], ["O", 0.1619, 0.0173, 0.843], ["O", 0.8278, 0.1409, 0.9612], ["O", 0.4789, 0.4772, 0.6585], ["O", 0.6233, 0.786, 0.7141], ["O", 0.8564, 0.1815, 0.6567], ["O", 0.0928, 0.1534, 0.7722], ["O", 0.7737, 0.6473, 0.7744], ["O", 0.6574, 0.338, 0.9631], ["O", 0.1895, 0.3684, 0.9618], ["Hf", 0.9244, 0.1604, 0.798], ["O", 0.3393, 0.1878, 0.6602], ["O", 0.5917, 0.9227, 0.915], ["O", 0.1837, 0.8889, 0.7322], ["O", 0.0156, 0.3788, 0.7959], ["O", 0.1586, 0.3211, 0.658], ["O", 0.164, 0.8231, 0.659], ["O", 0.0039, 0.5157, 0.9616], ["O", 0.0, 0.6022, 0.7135], ["O", 0.4964, 0.4984, 0.963], ["Hf", 0.7837, 0.9724, 0.9356], ["Ta", 0.3728, 0.3312, 0.6914], ["O", 0.6666, 0.8331, 0.6576], ["O", 0.9156, 0.0105, 0.8288], ["O", 0.974, 0.9187, 0.7278], ["Ta", 0.1698, 0.4544, 0.8718], ["Hf", 0.1545, 0.6647, 0.6821], ["Hf", 0.6919, 0.9778, 0.7441], ["O", 0.2107, 0.5396, 0.7597], ["O", 0.3419, 0.9809, 0.9131], ["O", 0.6412, 0.6343, 0.9104], ["O", 0.8025, 0.7175, 0.8449], ["Hf", 0.1477, 0.6041, 0.8025], ["O", 0.0364, 0.8715, 0.7868], ["O", 0.5662, 0.0568, 0.7707], ["O", 0.0703, 0.2678, 0.8557], ["O", 0.5437, 0.9937, 0.7162], ["O", 0.7921, 0.6576, 0.7166], ["O", 0.3651, 0.2272, 0.7319], ["O", 0.5064, 0.992, 0.6568], ["O", 0.8237, 0.6555, 0.9638]]}, "definitions": "The barrier for holes is the channel's valence edge less the insulator's, and that for electrons is the insulator's conduction edge less the channel's. By our own rule, the glass's valence edge passes over one filled level for every 20 anions, which in oxides usually puts it 0.2 to 0.7 eV under the highest, and with nitrogen can put it further. Its conduction edge passes over up to as many empty levels that are spread over fewer than ten atoms.", "run_times": ["r²SCAN and HSE06 on the channel's crystal (8 atoms): 8 s on 16 vCPUs (Intel Xeon).", "melt, quench and vibrations of the glass with PET-MAD, 6 runs (104 atoms): 1,465 to 3,469 s each on 4 vCPUs (AMD EPYC, Intel Xeon).", "r²SCAN relaxation of the glass in the DFT code, 6 runs (104 atoms): 164 to 480 s each on 16 vCPUs (AMD EPYC).", "levels of the glass in the DFT code, once with HSE06 and twice with dielectric-dependent PBE0, 6 runs (104 atoms): 425 to 805 s each on 16 vCPUs (AMD EPYC, Intel Xeon).", "melt and quench of the insulator on the channel with PET-MAD, 10 runs (265 atoms): 1,236 to 1,902 s each on 16 vCPUs (AMD EPYC).", "r²SCAN relaxation of the stack in the DFT code, 10 runs (361 atoms): 181 to 518 s each on 16 vCPUs (AMD EPYC)."]}